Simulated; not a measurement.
{"series": "Core levels after adsorption of the hydrides of C, N, O and F on bare W(110)", "what_changes": "the element", "about": "These values are gathered from the members' own records, and the series may have further members that aren't given here. A pair of members is compared in the methods that have both. The methods disagree on it if two put it in opposite orders, each by more than any stated margin, and it's otherwise too close to tell if one is within that margin. Signs are counted likewise. A percentage is null where the mean size is within the margin. Agreement between methods doesn't show that they're right.", "quantities": [{"quantity": "shift of the named atom's line from the free molecule's, in eV", "methods_and_checks": ["Plane-wave PAW DFT in VASP 6.6.1, as the difference of total energies with and without a core hole, corrected on a surface for the hole's periodic images. Each functional takes the same structure, which r²SCAN+rVV10 in our DFT code relaxed, mostly from a learned potential's proposal. Each element's binding energies are tied to one measured line, so the functionals' agreement on their size shows little, and it's their changes between members that test them. The runs have a frozen core, and on our test molecules r²SCAN's 2p shifts of Al, Si, P and S were on average 6 to 7% larger than all-electron PySCF's, by up to 0.6 eV, and some metals' were off by as large a share or more. A small shift whose initial- and final-state parts nearly cancel can be off by a larger one. A member with unlike atoms of an element gives the sort that its note names. Unless the quantity names an element, that atom can be of another element from one member to the next, as the one that binds comes first. Outside metals each face has its own zero, its vacuum level, so a change of binding energy between faces includes that of their potentials, and spectra wouldn't show it as it stands. Members can differ in their site and coverage, and their own records have the known errors."], "members": [{"member": "NH3", "note": "1s of N in NH3, bonded to 3 H, and to W of the surface; counted from free NH3's N bonded to 3 H; its sort is unchecked against measurements", "r²SCAN": -0.42, "RPBE": -0.66, "PBEsol": -0.45}, {"member": "H2O", "note": "1s of O in H2O, bonded to 2 H, and to W of the surface; counted from free H2O's O bonded to 2 H; its sort is unchecked against measurements", "r²SCAN": -1.25, "RPBE": -1.56, "PBEsol": -1.31}, {"member": "HF", "note": "1s of F in HF, bonded to H, and to W of the surface; counted from free HF's F bonded to H; its sort is unchecked against measurements", "r²SCAN": -3.19, "RPBE": -3.47, "PBEsol": -3.21}], "agreement": {"margin": 0.1, "all methods": {"on_each_member's_sign": {"agree": 3, "disagree": 0}, "on_each_pair's_order": {"agree": 3, "disagree": 0}}, "RPBE against r²SCAN": {"on_each_member's_sign": {"agree": 3, "disagree": 0}, "on_each_pair's_order": {"agree": 3, "disagree": 0}, "mean_difference": -0.277, "mean_absolute_difference_as_percent_of_the_mean_size": 17.1, "mean_absolute_difference_in_changes_between_members_as_percent_of_their_mean_size": 2.5}, "PBEsol against r²SCAN": {"on_each_member's_sign": {"agree": 3, "disagree": 0}, "on_each_pair's_order": {"agree": 3, "disagree": 0}, "mean_difference": -0.0367, "mean_absolute_difference_as_percent_of_the_mean_size": 2.3, "mean_absolute_difference_in_changes_between_members_as_percent_of_their_mean_size": 1.4}}}, {"quantity": "shift from the substrate's own line, of a surface atom that the species has changed, in eV", "methods_and_checks": ["Plane-wave PAW DFT in VASP 6.6.1, as the difference of total energies with and without a core hole, corrected on a surface for the hole's periodic images. Each functional takes the same structure, which r²SCAN+rVV10 in our DFT code relaxed, mostly from a learned potential's proposal. Each element's binding energies are tied to one measured line, so the functionals' agreement on their size shows little, and it's their changes between members that test them. The runs have a frozen core, and on our test molecules r²SCAN's 2p shifts of Al, Si, P and S were on average 6 to 7% larger than all-electron PySCF's, by up to 0.6 eV, and some metals' were off by as large a share or more. A small shift whose initial- and final-state parts nearly cancel can be off by a larger one. A member with unlike atoms of an element gives the sort that its note names. Unless the quantity names an element, that atom can be of another element from one member to the next, as the one that binds comes first. Outside metals each face has its own zero, its vacuum level, so a change of binding energy between faces includes that of their potentials, and spectra wouldn't show it as it stands. Members can differ in their site and coverage, and their own records have the known errors."], "members": [{"member": "NH3", "note": "4f7/2 of surface W bonded to 10 W, and to N of the species; its sort is unchecked against measurements", "r²SCAN": -0.05, "RPBE": -0.06, "PBEsol": -0.05}, {"member": "H2O", "note": "4f7/2 of surface W bonded to 10 W, and to O of the species; its sort is unchecked against measurements", "r²SCAN": 0.01, "RPBE": 0.0, "PBEsol": 0.01}, {"member": "HF", "note": "4f7/2 of surface W bonded to 10 W, and to F of the species; its sort is unchecked against measurements", "r²SCAN": -0.06, "RPBE": -0.06, "PBEsol": -0.05}], "agreement": {"margin": 0.1, "all methods": {"on_each_member's_sign": {"agree": 0, "disagree": 0, "too_close_to_tell": 3}, "on_each_pair's_order": {"agree": 0, "disagree": 0, "too_close_to_tell": 3}}, "RPBE against r²SCAN": {"on_each_member's_sign": {"agree": 0, "disagree": 0, "too_close_to_tell": 3}, "on_each_pair's_order": {"agree": 0, "disagree": 0, "too_close_to_tell": 3}, "mean_difference": -0.00667, "mean_absolute_difference_as_percent_of_the_mean_size": null, "mean_absolute_difference_in_changes_between_members_as_percent_of_their_mean_size": null}, "PBEsol against r²SCAN": {"on_each_member's_sign": {"agree": 0, "disagree": 0, "too_close_to_tell": 3}, "on_each_pair's_order": {"agree": 0, "disagree": 0, "too_close_to_tell": 3}, "mean_difference": 0.00333, "mean_absolute_difference_as_percent_of_the_mean_size": null, "mean_absolute_difference_in_changes_between_members_as_percent_of_their_mean_size": null}}}]}